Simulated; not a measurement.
{"formula": "Ba3Pa2As2O5", "space_group": "I4/mmm", "property": "orbital make-up of the electronic states", "method": {"name": "r²SCAN, with Löwdin's projections of the states", "program": "our DFT code", "known_error": "In our tests on 61 crystals, our DFT code and VASP agreed within 0.05 eV on a centre and 1 point on a share nine times in ten, but another choice of orbitals often changes a share by 10 to 60% of itself, and typically moves a centre by 0.1 eV, or by 0.3 for an early metal's d and 0.7 for a metal's p."}, "notes": ["Our DFT code projects the states on free atoms' orbitals, made orthogonal by Löwdin's method, and our own script averages over energy, so counts and shares are approximate.", "A shell's centre is the mean energy of the middle 80% of its filled states, over all its element's atoms, and its marks are the means around their 10% and 90% points. Its count includes its share of the bonds, so a formally empty shell has one too.", "What a shell has below the lowest energy that is counted, as in the 2s bands of N, O and F, is left out, so its count can be short.", "Energies are from the valence-band top, and states are counted down to −12 eV, or −17 for Ba 5p and As 4s. A shell may have gaps between its marks, so its centre is a mean and needn't be a level. Weight in a distant band can pull a mark far out, and the centre too.", "In reality the 5f states of Pa are much changed by spin–orbit coupling and by correlation, which are left out, so their figures are only a rough guide.", "The shares of the highest filled and the lowest empty state are means over any states that are degenerate with them. Those within 0.3 eV can differ, since a flatter band nearby can outweigh that state.", "The rest of the states lies in shells that aren't named, such as most elements' outer s, or in no orbital, as between the atoms. Most metals' empty p shells aren't projected on, so their neighbours' counts and shares take in part of that weight.", "The empty d shell of Ba is projected on for the shares, and not for the counts.", "The d shells of Ba and Pa are wide enough to take in part of the neighbours' states, so their weight in the filled states can be too high.", "These states are calculated without spin–orbit coupling, which would split Ba 5p.", "The remaining notes are on the crystal's structure and ground state.", "Few compounds of Pa have been made, so a missing competing phase is likelier than usual.", "The ground state's two gaps alone don't show whether spin–orbit coupling has inverted the bands.", "Where empty 5f levels set the gap, that in r²SCAN can be far narrower than a hybrid functional's, and we haven't tested it against measurement.", "With spin–orbit coupling a gap in r²SCAN is usually too narrow, unless the bands are inverted, so it needn't be nearer the real one than the gap without."], "values": {"filled_shells": {"Ba 5p": {"electrons_per_atom": 5.9, "centre_eV": -13.17, "lower_mark_eV": -13.7, "upper_mark_eV": -12.2}, "Pa 6d": {"electrons_per_atom": 1.8, "centre_eV": -4.88, "lower_mark_eV": -6.9, "upper_mark_eV": -1.3}, "Pa 5f": {"electrons_per_atom": 1.5, "centre_eV": -3.51, "lower_mark_eV": -5.4, "upper_mark_eV": -0.9}, "As 4s": {"electrons_per_atom": 1.7, "centre_eV": -9.15, "lower_mark_eV": -10.9, "upper_mark_eV": -8.4}, "As 4p": {"electrons_per_atom": 4.4, "centre_eV": -1.16, "lower_mark_eV": -1.8, "upper_mark_eV": -0.5}, "O 2p": {"electrons_per_atom": 4.7, "centre_eV": -4.57, "lower_mark_eV": -5.9, "upper_mark_eV": -3.5}}, "shares_within_0.3_eV_of_the_valence_band_top_percent": {"As 4p": 70, "Pa 6d": 8, "Ba 5d": 7, "Pa 5f": 7, "O 2p": 3, "the rest": 5}, "shares_within_0.3_eV_of_the_conduction_band_bottom_percent": {"Pa 5f": 97, "Ba 5d": 2, "Pa 6d": 1, "the rest": 1}, "shares_of_the_highest_filled_state_percent": {"As 4p": 74, "Pa 5f": 10, "Pa 6d": 8, "O 2p": 3, "the rest": 5}, "shares_of_the_lowest_empty_state_percent": {"Pa 5f": 91, "Ba 5d": 5, "Pa 6d": 3}}, "structure": {"cell": {"a": 4.461, "c": 27.407}, "sites": [["Ba", "2a", 0, 0, 0], ["Ba", "4e", 0, 0, 0.1928], ["Pa", "4e", 0, 0, 0.4202], ["As", "4e", 0, 0, 0.3187], ["O", "2b", 0, 0, 0.5], ["O", "8g", 0, 0.5, 0.0699]], "relaxed_in": "r²SCAN", "starting_structure": "a calculated one from the Alexandria database"}, "ground_state": {"method": "r²SCAN", "program": "our DFT code", "energy_above_hull_meV_per_atom": 42, "magnetic_order": "none"}, "notes_on_the_results": {"notes": ["The highest energy at which Ba 5p holds most of the states is −12.64 eV, and the next band begins 2.90 eV above that."]}, "run_times": {"this_property": ["Our DFT code, r²SCAN single point with density of states, 2 runs (12 atoms, 7×7×7 k-mesh, 13×13×13 k-mesh for the density of states): 57 s each on 16 vCPUs (Intel Xeon).", "Of these, the runs added for the analysis of the shells (methods run: r²SCAN) used 15 vCPU-minutes.", "Of these, the runs added for the analysis of the band edges (methods run: r²SCAN) used 15 vCPU-minutes.", "A calculation may also rest on runs that weren't added for it."]}}